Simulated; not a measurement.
{"material": "Hf0.5Zr0.5O2, as a (011) film at -3% biaxial strain", "series": ["Hf0.5Zr0.5O2, in a cell of 32 formula units, as a film at -3% strain: the film's plane changes", "Hf0.5Zr0.5O2, in a cell of 32 formula units, as a (011) film: the strain changes", "Fluorite oxides, in a cell of 32 formula units, as a (011) film at -3% strain: the host changes"], "method": "Plane-wave PAW DFT in our DFT code, with static nuclei, in a neutral periodic cell of 32 formula units, Hf16Zr16O64. Structures were searched with the learned potential PET-MAD, which also proposed the steps, and relaxed on r²SCAN+rVV10's forces at the k-point (¼, ¼, ¼). Values in r²SCAN, PBEsol and LDA are each relaxed again in that functional, on its own lattice, and HSE06's are single points on the r²SCAN+rVV10 structures. Energies, gaps and charges are taken on four k-points that include Γ, after a search for lower electronic states, which also tries spin in the main method, and in the others if the gap is narrow. A gap is between the last filled and the first empty level there, a defect's included. The smooth cutoff is centred at 570 eV, or 510 eV in HSE06. The film is a bulk cell with no surfaces, whose plane is held at this strain from the same composition's stress-free polar phase (positive is tensile). It can stretch and shear out of that plane. The polar phase's long axis is a, its polar and spacer layers alternate along b, and its polar axis is c. Space groups are those of the pure oxides. The starting state was tested for a plateau by relaxing its atoms further, towards 0.001 eV/Å, and then its cell if they moved, and any fall of over 0.5 meV per formula unit was kept. The reversed states and any minimum on a route weren't tested so. The cations are in one fixed quasi-random arrangement. Coordinations are Hoppe's effective ones, with their weighted bond lengths. Uniform reversal is a climbing elastic band on which the rows of anions along c are held in step, as is the ions' net shift along a and b. The atoms are otherwise free. A barrier is its top over the starting state. That top wasn't tested for a second unstable direction, so a lower way may lie beside it. The polarisation is half the charge that a reversal moves along c, by Berry phases. Those phases, and the images' and the reversed state's energies, are at (¼, ¼, ¼). The steepest slope is the field along c at which the band's own path would run downhill throughout. Nothing is relaxed in a field, so it only estimates the intrinsic coercive field. Real films switch by nuclei and moving walls, at lower fields. The free path holds no atoms, and its barrier depends on the cell's size. It was searched with PET-MAD, on which its way between the saddles rests. The other methods have only the saddle that is highest in the main one.", "known_errors": ["The checks against measurements give mean differences, for r²SCAN+rVV10 unless another method is named. Our marks were set beforehand. A value's is in brackets, and changes between compositions or stresses have to be within 50% of their size, with 80% going the right way.", "The polarisation by the tetragonal route, against spontaneous ones inferred from Y-doped HfO2 films: 12% off on 3 values (mark 20%). This met our marks.", "That polarisation, against √3 times the remanent one of (111) HfO2 films with Ce, Y or Zr: 2.1 times as large on 5 values (mark 20%); the changes are 46% off; 2 of 2 go the right way. This missed our marks. A remanent value counts only the part of a film that is polar and switches.", "The steepest slope of a uniform reversal's energy against its polarisation, on the route where it's least, against the coercive fields along c of (111) HfO2 films with Ce, Y or Zr: 7.7 times as large on 5 values (mark 50%). This missed our marks. Films switch by nuclei and moving walls.", "Barriers have no measured values. Other dopants weren't checked, nor the effects of vacancies or strain.", "VASP's r²SCAN+rVV10 differs by 4% on 22 barriers (of 74 meV per formula unit on average).", "In undoped crystals, on 24 barriers (of 106 meV per formula unit on average), the differences from the RPA are 5% for r²SCAN+rVV10, 7% for r²SCAN, 5% for PBEsol, 9% for LDA and 12% for HSE06.", "The free path is searched twice, the second time harder, and the lower sound one is kept. ", "Our DFT code warns that the Berry phases' mesh is coarse, but 2×2×4 k-points changed 15 polarisations by 0.3% at most.", "Another quasi-random arrangement of the dopants changed 48 uniform barriers by 11% on average, and 37 meV per formula unit at most."], "doubts": ["Some of these results are doubtful; see the notes after them."], "starting_state": {"r²SCAN+rVV10": {"a_b_c_A": [5.093, 5.054, 5.054], "angles_deg": [86.6, 90.0, 90.0], "volume_per_cation_site_A3": 32.46, "by_element": {"Hf": {"coordination": 6.8, "bond_A": 2.113, "bader_charge_e": 2.72}, "Zr": {"coordination": 6.8, "bond_A": 2.126, "bader_charge_e": 2.69}, "O": {"coordination": 3.4, "bond_A": 2.118, "bader_charge_e": -1.35}}, "mean_anion_shifts_from_fluorite_A": {"tetragonal_along_a": 0.336, "polar_along_c": 0.299, "antipolar_along_c": 0.282}, "mean_stress_in_the_plane_GPa": -12.2}, "gap_eV": {"r²SCAN+rVV10": 4.51, "HSE06": 5.65}}, "uniform_reversal": {"by the tetragonal structure": {"motion": "The threefold oxygens go back through their fluorite sites, and the same layers end polar.", "barrier_meV_per_formula_unit": {"r²SCAN+rVV10": 52.7, "r²SCAN": 51.8, "PBEsol": 48.4, "LDA": 45.6, "HSE06": 45.9}, "polarisation_uC_per_cm2": {"r²SCAN+rVV10": 59.6, "r²SCAN": 58.1, "PBEsol": 59.8, "LDA": 61.4}, "steepest_slope_as_a_field_there_and_back_MV_per_cm": {"r²SCAN+rVV10": [12.5, 13.8], "r²SCAN": [12.1, 13.2], "PBEsol": [11.8, 13.0], "LDA": [11.4, 12.7]}, "reversed_state's_energy_meV_per_formula_unit": {"r²SCAN+rVV10": 2.9, "r²SCAN": 3.1, "PBEsol": 2.8, "LDA": 3.2}, "r²SCAN+rVV10": {"band": "It began as a straight one by the undistorted tetragonal structure, since a band by way of the relaxed tetragonal minimum was higher.", "polarisation_normal_to_the_film_uC_per_cm2": 43.4, "anions'_mean_travel_against_the_cations_A": 0.605, "effective_charge_of_an_anion_over_that_travel_e": -2.0, "images": {"charge_switched_uC_per_cm2": [0.0, 6.5, 13.2, 20.7, 28.4, 41.7, 61.3, 78.3, 90.7, 98.6, 106.0, 112.7, 119.2], "energy_meV_per_formula_unit": [0.0, 7.5, 24.1, 39.6, 44.9, 34.8, 25.5, 41.7, 52.7, 46.3, 28.9, 11.0, 2.9], "largest_force_left_eV_per_A": 0.03}}, "top": {"r²SCAN+rVV10": {"a_b_c_A": [5.093, 5.062, 5.068], "angles_deg": [86.3, 90.1, 90.1], "volume_per_cation_site_A3": 32.6, "by_element": {"Hf": {"coordination": 6.5, "bond_A": 2.113, "bader_charge_e": 2.73}, "Zr": {"coordination": 6.6, "bond_A": 2.126, "bader_charge_e": 2.69}, "O": {"coordination": 3.3, "bond_A": 2.119, "bader_charge_e": -1.36}}, "mean_anion_shifts_from_fluorite_A": {"tetragonal_along_a": 0.271, "polar_along_c": -0.149, "antipolar_along_c": -0.094}, "mean_stress_in_the_plane_GPa": -11.2}, "gap_eV": {"r²SCAN+rVV10": 4.68, "HSE06": 5.84}}}, "with the layers changing roles": {"motion": "The spacer layers turn polar as the polar ones turn into spacers. Halfway is the Pbcn structure, or the tetragonal one where the antipolar shift vanishes.", "barrier_meV_per_formula_unit": {"r²SCAN+rVV10": 43.6, "r²SCAN": 43.4, "PBEsol": 39.9, "LDA": 35.4, "HSE06": 37.9}, "polarisation_uC_per_cm2": {"r²SCAN+rVV10": 58.8, "r²SCAN": 57.3, "PBEsol": 59.1, "LDA": 60.6}, "steepest_slope_as_a_field_there_and_back_MV_per_cm": {"r²SCAN+rVV10": [11.8, 11.9], "r²SCAN": [11.6, 11.6], "PBEsol": [11.0, 11.0], "LDA": [10.7, 10.7]}, "reversed_state's_energy_meV_per_formula_unit": {"r²SCAN+rVV10": 0.0, "r²SCAN": -0.1, "PBEsol": -0.1, "LDA": -0.1}, "antipolar_shift_near_halfway_A": {"r²SCAN+rVV10": 0.01, "r²SCAN": 0.01, "PBEsol": 0.0, "LDA": 0.01}, "r²SCAN+rVV10": {"polarisation_normal_to_the_film_uC_per_cm2": 42.8, "anions'_mean_travel_against_the_cations_A": 0.597, "effective_charge_of_an_anion_over_that_travel_e": -2.0, "images": {"charge_switched_uC_per_cm2": [0.0, 11.9, 28.0, 36.6, 46.1, 54.8, 59.2, 63.6, 71.7, 81.1, 89.8, 105.8, 117.6], "energy_meV_per_formula_unit": [0.0, 20.4, 43.7, 39.3, 30.2, 25.5, 25.2, 25.7, 30.2, 39.1, 43.5, 20.3, 0.0], "largest_force_left_eV_per_A": 0.02}}, "top": {"r²SCAN+rVV10": {"a_b_c_A": [5.093, 5.065, 5.072], "angles_deg": [86.3, 90.0, 90.0], "volume_per_cation_site_A3": 32.64, "by_element": {"Hf": {"coordination": 6.5, "bond_A": 2.113, "bader_charge_e": 2.73}, "Zr": {"coordination": 6.6, "bond_A": 2.131, "bader_charge_e": 2.69}, "O": {"coordination": 3.3, "bond_A": 2.122, "bader_charge_e": -1.36}}, "mean_anion_shifts_from_fluorite_A": {"tetragonal_along_a": 0.268, "polar_along_c": 0.144, "antipolar_along_c": 0.087}, "mean_stress_in_the_plane_GPa": -10.3}, "gap_eV": {"r²SCAN+rVV10": 4.67, "HSE06": 5.83}}}, "across the cation planes": {"motion": "The threefold oxygens go on through a plane of cations, by the Pbcm structure. That moves charge the opposite way to the other two routes.", "barrier_meV_per_formula_unit": {"r²SCAN+rVV10": 126.9, "r²SCAN": 140.9, "PBEsol": 130.5, "LDA": 125.7, "HSE06": 154.9}, "polarisation_uC_per_cm2": {"r²SCAN+rVV10": 65.1, "r²SCAN": 66.0, "PBEsol": 65.2, "LDA": 65.6}, "steepest_slope_as_a_field_there_and_back_MV_per_cm": {"r²SCAN+rVV10": [16.9, 17.6], "r²SCAN": [18.5, 18.9], "PBEsol": [17.3, 19.2], "LDA": [16.7, 18.4]}, "reversed_state's_energy_meV_per_formula_unit": {"r²SCAN+rVV10": 2.9, "r²SCAN": 3.1, "PBEsol": 2.8, "LDA": 3.2}, "r²SCAN+rVV10": {"polarisation_normal_to_the_film_uC_per_cm2": 47.4, "anions'_mean_travel_against_the_cations_A": 0.659, "effective_charge_of_an_anion_over_that_travel_e": -2.0, "images": {"charge_switched_uC_per_cm2": [0.0, 9.5, 23.7, 43.9, 74.7, 84.9, 95.4, 105.2, 115.1, 123.1, 130.3], "energy_meV_per_formula_unit": [0.0, 11.5, 52.5, 111.5, 126.4, 119.5, 95.8, 62.0, 29.6, 9.8, 2.9], "largest_force_left_eV_per_A": 0.07}}, "top": {"r²SCAN+rVV10": {"a_b_c_A": [5.093, 5.026, 4.994], "angles_deg": [87.5, 90.0, 90.0], "volume_per_cation_site_A3": 31.93, "by_element": {"Hf": {"coordination": 6.4, "bond_A": 2.11, "bader_charge_e": 2.71}, "Zr": {"coordination": 6.4, "bond_A": 2.123, "bader_charge_e": 2.67}, "O": {"coordination": 3.2, "bond_A": 2.109, "bader_charge_e": -1.35}}, "mean_anion_shifts_from_fluorite_A": {"tetragonal_along_a": 0.392, "polar_along_c": 0.666, "antipolar_along_c": 0.662}, "mean_stress_in_the_plane_GPa": -8.4}, "gap_eV": {"r²SCAN+rVV10": 4.44, "HSE06": 5.6}}}}, "easiest_uniform_route": {"r²SCAN+rVV10": "with the layers changing roles", "r²SCAN": "with the layers changing roles", "PBEsol": "with the layers changing roles", "LDA": "with the layers changing roles", "HSE06": "with the layers changing roles"}, "lowest_free_path_found": {"search": "PET-MAD relaxed 14 paths, towards 3 reversed states. The one that was kept, by its r²SCAN+rVV10 top, began as the route with the layers changing roles, taken as a moving front. It has 4 high summits in PET-MAD, of which r²SCAN+rVV10 refined 1.", "barrier_meV_per_formula_unit": {"r²SCAN+rVV10": 15.7, "PBEsol": 12.2, "LDA": 4.5, "HSE06": 10.4}, "PET-MAD": {"deepest_well_on_the_way_under_both_polar_states_meV_per_formula_unit": 34}, "r²SCAN+rVV10": {"barrier_eV_per_cell": 0.5, "barrier_over_the_lowest_uniform_one": 0.36, "rows_of_oxygen_at_the_top": {"under a fifth of the way": 5, "on their way": 3, "over four fifths of the way": 8}}, "top": {"r²SCAN+rVV10": {"a_b_c_A": [5.093, 5.092, 5.092], "angles_deg": [85.8, 89.3, 89.3], "volume_per_cation_site_A3": 32.92, "by_element": {"Hf": {"coordination": 6.6, "bond_A": 2.125, "bader_charge_e": 2.73}, "Zr": {"coordination": 6.7, "bond_A": 2.141, "bader_charge_e": 2.69}, "O": {"coordination": 3.4, "bond_A": 2.133, "bader_charge_e": -1.36}}, "mean_anion_shifts_from_fluorite_A": {"tetragonal_along_a": 0.27, "polar_along_c": -0.103, "antipolar_along_c": 0.012}, "mean_stress_in_the_plane_GPa": -5.8}, "gap_eV": {"r²SCAN+rVV10": 4.27, "HSE06": 5.41}}}, "changes": {"from": "Hf0.5Zr0.5O2, as a (011) film at 0% biaxial strain", "the barrier to uniform reversal by the tetragonal structure, in meV per formula unit": {"r²SCAN+rVV10": -11.0, "r²SCAN": -10.5, "PBEsol": -12.7, "LDA": -14.6, "HSE06": -15.1, "methods_agree_on_the_sign": "yes"}, "the barrier to uniform reversal with the layers changing roles, in meV per formula unit": {"r²SCAN+rVV10": -20.0, "r²SCAN": -18.9, "PBEsol": -21.2, "LDA": -24.6, "HSE06": -23.1, "methods_agree_on_the_sign": "yes"}, "the barrier to uniform reversal across the cation planes, in meV per formula unit": {"r²SCAN+rVV10": -24.1, "r²SCAN": -22.8, "PBEsol": -24.5, "LDA": -27.0, "HSE06": -28.2, "methods_agree_on_the_sign": "yes"}, "the barrier on the lowest free path found, in meV per formula unit": {"r²SCAN+rVV10": -40.7, "PBEsol": -43.8, "LDA": -51.3, "methods_agree_on_the_sign": "yes among these, but there is no value in r²SCAN", "note": "The two paths lead to different reversed states, by different routes, which the methods can rank differently."}, "the polarisation that reverses by the tetragonal structure, in μC/cm²": {"r²SCAN+rVV10": 5.8, "r²SCAN": 6.1, "PBEsol": 5.3, "LDA": 4.8, "methods_agree_on_the_sign": "yes"}, "the polarisation that reverses across the cation planes, in μC/cm²": {"r²SCAN+rVV10": -2.2, "r²SCAN": -2.5, "PBEsol": -1.7, "LDA": -1.1, "methods_agree_on_the_sign": "yes"}}, "r²SCAN+rVV10_structure_at_the_top_with_the_layers_changing_roles": {"cell_A": [[10.186, 0.0, 0.0], [-0.003, 10.125, 0.315], [-0.003, 0.348, 10.137]], "fractional_positions": {"Hf": "0.0045 0.0039 0.0109; 0.0045 0.0050 0.5098; 0.9907 0.2470 0.7578; 0.0050 0.5063 0.5099; 0.9905 0.7473 0.2595; 0.2600 0.2478 0.5092; 0.2609 0.7476 0.5090; 0.4920 0.2485 0.2593; 0.4902 0.2490 0.7603; 0.5038 0.5040 0.0100; 0.5052 0.5053 0.5099; 0.4917 0.7467 0.2581; 0.7447 0.0048 0.7604; 0.7596 0.2468 0.0082; 0.7581 0.2475 0.5093; 0.7593 0.7475 0.0088", "Zr": "0.9914 0.2480 0.2607; 0.0029 0.5022 0.0111; 0.9924 0.7490 0.7602; 0.2468 0.0024 0.2620; 0.2450 0.0053 0.7609; 0.2567 0.2486 0.0112; 0.2468 0.5030 0.2621; 0.2451 0.5043 0.7609; 0.2562 0.7479 0.0109; 0.5041 0.0048 0.0109; 0.5042 0.0048 0.5108; 0.4918 0.7489 0.7611; 0.7459 0.0041 0.2607; 0.7451 0.5044 0.2607; 0.7457 0.5024 0.7610; 0.7587 0.7485 0.5108", "O": "0.1413 0.1327 0.1394; 0.1093 0.1370 0.3905; 0.1410 0.1408 0.6397; 0.1064 0.1361 0.8894; 0.0945 0.3886 0.1586; 0.1564 0.3923 0.4120; 0.0878 0.3959 0.6622; 0.1566 0.3916 0.9099; 0.1406 0.6341 0.1409; 0.1095 0.6383 0.3898; 0.1425 0.6396 0.6388; 0.1077 0.6352 0.8901; 0.0927 0.8889 0.1587; 0.1585 0.8931 0.4130; 0.0902 0.8962 0.6610; 0.1555 0.8916 0.9091; 0.3958 0.1170 0.1433; 0.3557 0.1186 0.3918; 0.3947 0.1187 0.6420; 0.3546 0.1196 0.8921; 0.3404 0.3621 0.1563; 0.4103 0.3643 0.4052; 0.3366 0.3618 0.6557; 0.4097 0.3653 0.9043; 0.3955 0.6159 0.1414; 0.3565 0.6178 0.3912; 0.3956 0.6176 0.6405; 0.3549 0.6182 0.8923; 0.3398 0.8610 0.1569; 0.4117 0.8627 0.4045; 0.3385 0.8637 0.6543; 0.4082 0.8653 0.9051; 0.6420 0.1398 0.1401; 0.6087 0.1390 0.3902; 0.6415 0.1378 0.6404; 0.6086 0.1368 0.8890; 0.5912 0.3945 0.1605; 0.6571 0.3929 0.4109; 0.5893 0.3927 0.6596; 0.6562 0.3905 0.9106; 0.6412 0.6396 0.1401; 0.6086 0.6376 0.3894; 0.6417 0.6359 0.6397; 0.6083 0.6356 0.8908; 0.5913 0.8941 0.1618; 0.6587 0.8941 0.4116; 0.5925 0.8931 0.6604; 0.6568 0.8906 0.9091; 0.8953 0.1170 0.1407; 0.8555 0.1180 0.3925; 0.8944 0.1154 0.6414; 0.8546 0.1153 0.8915; 0.8396 0.3639 0.1527; 0.9093 0.3648 0.4058; 0.8362 0.3590 0.6566; 0.9098 0.3614 0.9038; 0.8946 0.6177 0.1419; 0.8564 0.6182 0.3920; 0.8958 0.6158 0.6419; 0.8542 0.6167 0.8923; 0.8382 0.8616 0.1562; 0.9121 0.8645 0.4046; 0.8381 0.8627 0.6576; 0.9104 0.8621 0.9084"}}, "notes_on_the_results": {"doubts": ["In PBEsol the band across the cation planes turns sharply at its highest image, which thus wasn't climbing when the band ended. So that barrier is only that image's height, and may be no saddle's.", "In r²SCAN no saddle was found near the free path's top, so it has no value there.", "In PET-MAD the free path passes through a structure 34 meV per formula unit below both polar states. The barrier that is given counts from the start, and the climb out of that structure is larger.", "On the free path HSE06 has only a point at the r²SCAN+rVV10 top, and is much lower there. Its own top may lie elsewhere on that path and be higher."]}, "run_times": ["tighter r²SCAN+rVV10 relaxations of the phases in our DFT code, 6 runs (96 atoms): 60 to 124 s each on 8 vCPUs (AMD EPYC 9755, Intel Xeon).", "one route's r²SCAN+rVV10 relaxations and elastic bands in our DFT code, with starts and steps from PET-MAD, 4 runs (96 atoms): 604 to 1,133 s each on 8 vCPUs (AMD EPYC 9755).", "a search for paths with PET-MAD, and its r²SCAN+rVV10 saddles in our DFT code, 2 runs (96 atoms): 895 to 1,631 s each on 16 vCPUs (AMD EPYC 9755).", "r²SCAN+rVV10 single points in our DFT code, with a search for lower electronic states and Bader charges (96 atoms): 2,144 s on 8 vCPUs (Intel Xeon 6975P-C).", "the phases, bands and saddle relaxed again in r²SCAN, in our DFT code, with steps from PET-MAD (96 atoms): 2,581 s on 8 vCPUs (AMD EPYC 9755).", "tighter r²SCAN relaxations of the phases in our DFT code (96 atoms): 290 s on 8 vCPUs (AMD EPYC 9755).", "r²SCAN single points in our DFT code, with a search for lower electronic states (96 atoms): 944 s on 8 vCPUs (AMD EPYC 9755).", "the phases, bands and saddle relaxed again in PBEsol, in our DFT code, with steps from PET-MAD (96 atoms): 2,482 s on 8 vCPUs (AMD EPYC 9755).", "tighter PBEsol relaxations of the phases in our DFT code (96 atoms): 311 s on 8 vCPUs (Intel Xeon Platinum 8488C).", "PBEsol single points in our DFT code, with a search for lower electronic states (96 atoms): 169 s on 8 vCPUs (AMD EPYC 9755).", "the phases, bands and saddle relaxed again in LDA, in our DFT code, with steps from PET-MAD (96 atoms): 1,572 s on 8 vCPUs (AMD EPYC 9755).", "tighter LDA relaxations of the phases in our DFT code (96 atoms): 227 s on 8 vCPUs (AMD EPYC 9755).", "LDA single points in our DFT code, with a search for lower electronic states (96 atoms): 208 s on 8 vCPUs (AMD EPYC 9755).", "HSE06 single points in our DFT code, with a search for lower electronic states (96 atoms): 71 s on one H100.", "r²SCAN+rVV10 single points in our DFT code, with a search for lower electronic states and Berry phases (96 atoms): 2,132 s on 8 vCPUs (AMD EPYC 9755).", "r²SCAN single points in our DFT code, with a search for lower electronic states and Berry phases (96 atoms): 2,722 s on 8 vCPUs (AMD EPYC 9755).", "PBEsol single points in our DFT code, with a search for lower electronic states and Berry phases (96 atoms): 572 s on 8 vCPUs (AMD EPYC 9755).", "LDA single points in our DFT code, with a search for lower electronic states and Berry phases (96 atoms): 541 s on 8 vCPUs (AMD EPYC 9755)."]}